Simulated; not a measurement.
{"formula": "CrRh5Pt2", "space_group": "I4/mmm", "property": "magnetic ground state among collinear orders", "method": {"name": "r²SCAN", "program": "dft", "known_error": "On metals of V to Ni other than oxides and halides in our tests, it told rightly whether a magnet has a net moment or is an antiferromagnet in 82 of 96, made strong magnets' net moments 14% too large on average, and gave moments to 13 of 22 that have no magnetic order. Its competing phases and elements may have used any of our builds. Put on one zero, their energies agreed within 0.13 meV per atom in nine of ten, but about one magnetic run in fifty ended in another state."}, "notes": ["The moments are spins alone, and a site's is that within a sphere whose radius is about 0.4 of its atom's shortest bond.", "A label such as Rh1 counts that element's sites, in the structure's order.", "The values with spin–orbit coupling rest on a further run, with no atom moved and the spins started along c. All the others leave it out.", "The polarisation is averaged over about 0.1 eV.", "Moments that are too large can reverse the polarisation's sign, as they do in iron.", "r²SCAN puts the magnetic metals Cr, Fe and Co too low in energy beside many of their compounds, so one that has been made can seem unstable, most of all where that element is among its competing phases.", "In our tests r²SCAN made most magnetic metals' net moments too large, a few by over half. A weak moment can be several times too large, and even a large one may not be real."], "caution": "Some of these results are doubtful; see the notes after them.", "values": {"magnetic_order": "ferrimagnetic", "kind_of_order_is_decided_in_this_method": true, "net_moment_μB_per_formula_unit": 0.52, "magnetisation_T": 0.054, "site_moments_μB": {"Cr": 2.52, "Rh1": -0.3, "Rh2": -0.36, "Pt": -0.21}, "spin_polarisation_at_fermi_level_percent": 31, "with_spin_orbit": {"sizes_of_spin_moments_μB": {"Cr": 2.52, "Rh": 0.35, "Pt": 0.2}, "net_spin_moment_μB_per_formula_unit": 0.53}, "without_it_on_the_same_k_points": {"sizes_of_spin_moments_μB": {"Cr": 2.52, "Rh": 0.37, "Pt": 0.22}, "net_spin_moment_μB_per_formula_unit": 0.42}, "list_of_orders": [{"order": "parallel spins on Cr", "energy_meV_per_magnetic_atom": 0}, {"order": "spins opposed in none of the Cr–Cr pairs at 3.81 Å and half at 8.17 Å", "energy_meV_per_magnetic_atom": 32}, {"order": "spins opposed in none of the Cr–Cr pairs at 3.81 Å and all at 8.17 Å", "energy_meV_per_magnetic_atom": 67}, {"order": "spins opposed in all of the Cr–Cr pairs at 3.81 Å and half at 8.17 Å", "energy_meV_per_magnetic_atom": 85}]}, "structure": {"cell": {"a": 3.812, "c": 15.423}, "sites": [["Cr", "2a", 0, 0, 0], ["Rh", "2b", 0, 0, 0.5], ["Rh", "8g", 0, 0.5, 0.1196], ["Pt", "4e", 0, 0, 0.2516]], "relaxed_in": "r²SCAN", "starting_structure": "a calculated one from the Alexandria database"}, "ground_state": {"method": "r²SCAN", "program": "dft", "energy_above_hull_meV_per_atom": 35}, "notes_on_the_results": {"notes": ["By their coarse meshes of k-points, the list's energies can be several meV off.", "The sites' moments are largely cancelled by an opposed spin that is spread over the other atoms and between them.", "This is the lowest state found from seven collinear starts. The list's distances and energies, per Cr, are from rougher runs with fewer k-points, on the structure relaxed from parallel spins. With the two compared states relaxed and with the full k-points, the best other state of short period whose large spins aren't parallel (spins opposed in none of the pairs at 3.81 Å and all at 8.17 Å) lies 75 meV per Cr higher. An order that turns over less often, as with two layers up and two down, or unevenly, as with one spin in four, lies closer to parallel spins, at +40 meV per Cr with the full k-points, but isn't counted as the best other state. The list leaves out further states, from +163 up."]}}